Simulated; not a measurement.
{"formula": "K2PbUSe4", "space_group": "P2/m", "property": "band gap", "method": {"name": "HSE06, without phonons or spin–orbit coupling", "program": "dft", "known_error": "We have no test on such magnets, and in our tests on four magnetic dioxides of actinides HSE06 missed the measured gap by 0.3 eV on average."}, "notes": ["Whether the gap is direct is judged in the zone of the magnetic cell, which is twice as large as the crystal's primitive cell and folds its bands.", "Spin–orbit coupling, which is left out, splits a partly filled f shell, and may change this gap markedly.", "The remaining notes are on the crystal's structure and ground state.", "A partly filled 5f shell has several states in r²SCAN, and a calculation can end in one that is up to 0.1 eV per atom above the lowest, with another gap and another ranking of the magnetic orders.", "The ground state's moments on uranium are the spins alone, without the orbital moments that spin–orbit coupling brings. The real moments on uranium, and their order, may be quite different, or they may vanish.", "r²SCAN puts the filled 5f levels of uranium too high and the empty ones too low, so the real gap may be much wider than r²SCAN's.", "r²SCAN+rVV10 can choose the wrong magnetic order, or give one to a crystal that really has none."], "caution": "The crystal's structure or ground state is in some doubt; see the notes after the results.", "structure": {"cell": {"a": 7.539, "b": 4.321, "c": 7.859, "beta": 107.97}, "sites": [["K", "1a", 0, 0, 0], ["K", "1e", 0.5, 0.5, 0], ["Pb", "1f", 0, 0.5, 0.5], ["U", "1g", 0.5, 0, 0.5], ["Se", "2m", 0.2628, 0, 0.7131], ["Se", "2n", 0.2796, 0.5, 0.2906]], "relaxed_in": "r²SCAN+rVV10", "starting_structure": "a calculated one from the Alexandria database"}, "values": {"band_gap_eV": 2.06, "gap_type": "indirect", "least_direct_gap_eV": 2.17, "band_gap_with_spin_orbit_eV": null}, "ground_state": {"method": "r²SCAN+rVV10", "program": "dft", "energy_above_hull_meV_per_atom": 0, "band_gap_eV": 0.68, "band_gap_with_spin_orbit_eV": 0.49, "magnetic_order": "antiferromagnetic", "kind_of_order_is_decided_in_this_method": false}, "notes_on_the_results": {"notes": ["HSE06 with spin–orbit coupling isn't set up here for magnets. The change that the coupling makes in r²SCAN+rVV10 would leave a gap of 1.87 eV, but what it does to this partly filled shell there needn't hold in HSE06.", "The remaining notes are on the crystal's structure and ground state.", "The magnetic order is undecided, since the lowest states are too close to rank with confidence."]}, "run_times": {"this_property": ["HSE06 single point with band energies, 2 runs (16 atoms, 18 k-points, bands at 7 k-points, spin-polarised): 9.6 to 43 min each on 16 vCPUs.", "PBEsol+U single point, 3 runs (16 atoms, 6 k-points, spin-polarised): 15 s to 2.3 min each on 4 vCPUs (Intel Xeon), summing to 3.2 min.", "PBEsol+U search for the lowest filling of the orbitals (16 atoms, 6 k-points, spin-polarised, light settings): 4.8 min on 4 vCPUs (AMD EPYC).", "Together these used 14 vCPU-hours."]}}